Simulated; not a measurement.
{"formula": "CeZnSbN", "space_group": "P4/nmm", "property": "relaxed structure and formation energy", "method": {"name": "r²SCAN", "program": "dft", "known_error": "On compounds other than oxides and halides in our tests, it missed measured formation enthalpies by 0.06 eV per atom and volumes by 1.6% on average. Its competing phases and elements may have used any of our builds. Put on one zero, their energies agreed within 0.13 meV per atom in nine of ten, but about one magnetic run in fifty ended in another state."}, "notes": ["A learned potential took the relaxation's first steps, and DFT finished it. No distortion of lower symmetry was looked for, except any that an order of spins or orbitals brings, so the crystal may be unstable against one.", "The hull is built from a list of measured and predicted phases of these elements, in the same method. Most of those were relaxed by a learned potential and then loosely by DFT, which in a few left the potential's cell as it was.", "The formation energy is relative to fcc Ce, hcp Zn, rhombohedral Sb and N₂ molecules.", "Our list of phases has no other structure of this formula, so none was compared.", "With spin–orbit coupling a gap in r²SCAN is usually too narrow, so it needn't be nearer the real one than the gap without."], "caution": "Some of these results are doubtful; see the notes after them.", "structure": {"origin_choice": 2, "cell": {"a": 4.111, "c": 9.586}, "sites": [["Ce", "2c", 0.25, 0.25, 0.3901], ["Zn", "2a", 0.75, 0.25, 0], ["Sb", "2c", 0.25, 0.25, 0.8161], ["N", "2b", 0.75, 0.25, 0.5]], "relaxed_in": "r²SCAN", "before_relaxation": {"source": "a calculated one, made by putting other elements into a structure from the Materials Project or the Crystallography Open Database and relaxing it with the learned potential PET-OMat", "space_group": "P4/nmm", "origin_choice": 2, "cell": {"a": 4.14, "c": 9.516}, "sites": [["Ce", "2c", 0.25, 0.25, 0.3895], ["Zn", "2a", 0.75, 0.25, 0], ["Sb", "2c", 0.25, 0.25, 0.8114], ["N", "2b", 0.75, 0.25, 0.5]]}}, "values": {"formation_energy_eV_per_atom": -1.013, "energy_above_hull_meV_per_atom": 0, "cohesive_energy_eV_per_atom": 4.21, "band_gap_eV": 0.12, "gap_is_direct": true, "least_direct_gap_eV": 0.12, "density_g_per_cm3": 7.0, "volume_Å3_per_atom": 20.25, "magnetic_order": "none", "formation_energy_with_spin_orbit_eV_per_atom": -1.018, "band_gap_with_spin_orbit_eV": 0.0, "states_at_fermi_level_with_spin_orbit_per_eV_per_atom": null, "dimensions_of_bonding": 3, "is_polar": false, "nearest_neighbours_Å": {"Ce–N": 2.31, "Zn–Sb": 2.71}, "neighbours": {"Ce": "4 N at 2.31 Å, 4 Sb at 3.52 Å and 4 Ce at 3.59 Å [1 more Sb at 4.08 Å]", "Zn": "4 Sb at 2.71 Å and 4 Zn at 2.91 Å", "Sb": "4 Zn at 2.71 Å and 4 Ce at 3.52 Å [1 more Ce at 4.08 Å]", "N": "4 Ce at 2.31 Å [NCe₄ tetrahedron, angles 102 to 126°]"}, "lowest_mixture_of_other_formulas": [{"formula": "Ce2SbN2", "space_group": "I4/mmm", "share_of_atoms": 0.625, "formation_energy_eV_per_atom": -1.498, "structure_is_by_analogy": true}, {"formula": "ZnSb2", "space_group": "P2_1/c", "share_of_atoms": 0.188, "formation_energy_eV_per_atom": -0.097, "structure_is_by_analogy": true}, {"formula": "Zn", "share_of_atoms": 0.188}], "energy_above_that_mixture_meV_per_atom": -59}, "notes_on_the_results": {"notes": ["The values with spin–orbit coupling rest on a further run, with no atom moved. All the others leave it out. The states vary steeply with energy near the Fermi level, so their average can be far from the density at that level itself.", "With a gap as narrow as this crystal's, r²SCAN can put the wrong valley lowest, as it does in Ge.", "Through its 4 N, Ce shares edges with 4 Ce, and corners with 4 Ce (Ce–N–Ce 126°). That count leaves out Zn and Sb.", "No moments survive from a start with parallel spins.", "The band gap is direct, at Γ. The conduction bands are as low at a point near k = (0.41, 0, 0.5), to within 0.01 eV. Here k is in the reciprocal axes of the conventional cell.", "With spin–orbit coupling any gap is at most 0.05 eV.", "In r²SCAN, a gap as narrow as this crystal's is often half the real one, or less."]}, "run_times": {"relaxation_and_ground_state": ["The learned potential PET-MAD, first guess at the structure, which DFT may not use (8 atoms): 13 s on 4 vCPUs (Intel Xeon).", "r²SCAN single point, 5 runs (8 atoms): from 7 s (72 k-points) to 22 s (256 k-points) on 4 vCPUs (Intel Xeon), summing to 67 s.", "r²SCAN relaxation (8 atoms, 100 k-points, 5 steps): 21 s on 4 vCPUs (Intel Xeon).", "r²SCAN single point with band energies, 3 runs (8 atoms, 128 k-points): from 8 s (bands at 10 k-points) to 19 s (bands at 92 k-points) on 4 vCPUs (Intel Xeon), summing to 40 s.", "r²SCAN+SOC single point with band energies (8 atoms, 72 k-points, bands at 11 k-points): 17 s on 4 vCPUs (Intel Xeon).", "r²SCAN+SOC single point with density of states (8 atoms, 147 k-points, 1,176-point k-mesh for the density of states): 59 s on 16 vCPUs (AMD EPYC).", "Together these used 26 vCPU-minutes."]}}